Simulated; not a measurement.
{"formula": "Dy2CdTe4", "space_group": "Fd-3m", "property": "band gap", "method": {"name": "HSE06, without phonons or spin–orbit coupling", "program": "our DFT code", "known_error": "We have no test on a narrow gap among heavy atoms with 4f electrons in the core, and in our tests on 56 compounds of Tl, Pb or Bi, HSE06 without spin–orbit coupling missed the measured gap by 0.5 eV on average, and was usually too wide."}, "notes": ["Spin–orbit coupling, which is left out, may narrow or close this gap.", "In our tests on 257 tellurides, it took 0.2 eV off the gap in the median, and up to 0.6.", "Real 4f levels can lie within the gap, and absorb light below it.", "The gap with spin–orbit coupling isn't calculated, since our PAW files with 4f electrons in the core are only scalar-relativistic.", "The remaining notes are on the crystal's structure and ground state.", "Dy is calculated as trivalent, with its 4f electrons held in the core, so their moment and levels are left out. Its PAW file is pslibrary's, regenerated with an added f projector that was set by agreement with VASP."], "caution": "The crystal's structure or ground state is in some doubt; see the notes after the results.", "structure": {"origin_choice": 2, "cell": {"a": 12.503}, "sites": [["Dy", "16c", 0, 0, 0], ["Cd", "8b", 0.375, 0.375, 0.375], ["Te", "32e", 0.2447, 0.2447, 0.2447]], "relaxed_in": "r²SCAN+rVV10", "starting_structure": "a calculated one from the Materials Project"}, "values": {"band_gap_eV": 0.59, "gap_type": "direct", "valence_top_at": "Γ", "conduction_bottom_at": "Γ", "least_direct_gap_eV": 0.59, "band_gap_with_spin_orbit_eV": null}, "ground_state": {"method": "r²SCAN+rVV10", "program": "our DFT code", "energy_above_hull_meV_per_atom": 22, "band_gap_eV": 0.28, "magnetic_order_without_4f_moments": "none"}, "notes_on_the_results": {"notes": ["The remaining notes are on the crystal's structure and ground state.", "A further run in VASP shows that spin–orbit coupling may open, close or invert a gap in the ground state."]}, "run_times": {"this_property": ["Our DFT code, HSE06 single point with band energies, 2 runs (14 atoms, 3×3×3 k-mesh): 80 s (bands at 1 k-point) and 1.9 min (bands at 2 k-points) on 16 vCPUs (AMD EPYC)."]}}